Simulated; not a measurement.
{"step": "CH2C(CH)CH2* → CH2C(C)CH2* + H*", "face": "β-Mo₂N(001)", "about": "Part of a network of reactions for the thermal atomic layer deposition of Mo2N on itself. The slab was cut from the crystal at rev-vdW-DF2's lattice (a = 4.244, c = 7.987 Å), and is 10.3 Å thick, with its lowest 67% of atoms held and Mo and N outermost. In rev-vdW-DF2 it had the lowest surface energy of 12 endings with the film's own formula, of 8 low-index faces that aren't polar, each in its smallest cell. In rev-vdW-DF2's tests of this slab with Cl, CO and an adatom, a finer k-mesh than the energies' moved an energy of adsorption by up to 0.03 eV (1.3%), a wider cell (where the site was the same) by 0.01 eV (0.4%), and more held layers by 0.01 eV (0.6%), where the percentages are of those energies' mean size. In rev-vdW-DF2 3.5% of the bulk crystal's phonon modes are imaginary, down to 125i cm⁻¹, so it may distort, though this slab didn't. By that functional's static energies this ending would take up more N wherever the film is stable, so a lone fragment here binds to a face that would probably be partly covered. Vibrations are taken on a rigid slab, so by the reduced mass the stretch of a bond to one of its N, other than H's, can be a quarter or more too low. The film is taken to be this form of the crystal, though it may grow in another, or be amorphous.", "method": "Plane-wave PAW DFT in our DFT code. rev-vdW-DF2 made the structures and vibrations, from starts that learned potentials proposed, and r²SCAN+rVV10, optB88-vdW and RPBE are single points on those structures. optB88-vdW is close kin to rev-vdW-DF2, so their agreement shows little, and RPBE has no dispersion, so it binds large fragments too weakly. A star marks what is adsorbed. Each fragment is alone in its cell on a clean face, where a film that grows is crowded and rough. Energies are electronic, with no zero-point energy unless they say so. The slab is Mo72N36, with its lowest 72 atoms held, in a cell of 1.08 nm² by 25 Å, with a dipole correction. Its k-mesh is 2×2 shifted for structures and 3×3 shifted for energies, which are extrapolated from a Gaussian smearing of 0.2 eV. Each energy had a search for lower electronic states. rev-vdW-DF2's also tested for a magnet, and the other methods have spin only where it found one. Wavenumbers are with the slab held still, so by the reduced mass the stretch of a bond to one of its atoms is too low, by up to about half where that atom is much the lighter. Reactants and products are each at their lowest found, and apart, from runs that aren't among those timed here. Atoms count as bonded within 1.22 times the sum of their covalent radii plus 0.1 Å, and hollows of different stacking aren't told apart.", "search": "The learned potential PET-MAD began 18 scans and 40 guesses with the bonds half made, and refined the lowest, which it also tried at 24 other places. Another learned potential climbed from 32 copies of the lowest tops. DFT tried 1 of the lowest paths, and a lower one may exist. Moves between sites and conformers are taken to be faster than the step. One calculator jumped between all these structures, which is the likely cause of any warning on its trajectory's energy.", "known_errors": ["Against 15 barriers of small molecules on Ru, Rh, Ir and NiAl, derived from measurements (three are those of functionals that match molecular beams, one of them RPBE), the mean absolute error was 0.41 eV (46% of the mean size) in rev-vdW-DF2, 0.50 (55%) in r²SCAN+rVV10, 0.35 (39%) in optB88-vdW and 0.16 (18%) in RPBE. On average rev-vdW-DF2 put the 7 from the gas 0.56 eV (77%) too low, the 5 splittings on the surface 0.29 eV (31%) too low and the 3 recombinations 0.28 eV (22%) too high. In rev-vdW-DF2, 29 differences between them of over 0.2 eV (0.87 on average) were 58% off, and 86% had the right sign. So rev-vdW-DF2 missed our pass mark (0.2 eV and 25%, with differences under 50% off and 85% right in sign). RPBE met it. Trends between faces are barely tested. No measured case had a halogen, a precursor or a large ligand, or was on Mo or a silicide.", "A random 162 steps were searched again on PET-MAD alone, about three times as hard and from another seed. In rev-vdW-DF2 its top was over 0.1 eV lower (about 14% of a typical barrier) in 24, and that much higher in 11. Only 10 of the lower ones were converged saddles that lead to the products, and those were at most 0.5 eV lower.", "As a test of the program alone, VASP made r²SCAN+rVV10 single points on the same structures for 1099 steps of smaller fragments without spin. Its barriers differed from our DFT code's by a mean 0.004 eV (0.6% of their mean size), and by at most 0.03."], "outcome": "The top is a saddle that was converged on DFT's forces, with a negative curvature along its mode. DFT relaxations from its two sides gave the structures before and after it. Those could stop at 0.05 eV/Å, so either may be a shelf and no true minimum.", "top_above_the_reactants_eV": {"rev-vdW-DF2": 0.19, "r²SCAN+rVV10": 0.2, "optB88-vdW": 0.25, "RPBE": 0.21, "range": "0.06 eV, 28% of their mean size (0.06 eV without RPBE)"}, "reaction_energy_eV": {"rev-vdW-DF2": -0.18, "r²SCAN+rVV10": -0.1, "optB88-vdW": -0.09, "RPBE": -0.14, "range": "0.09 eV, 71% of their mean size (0.09 eV without RPBE)", "signs": "agree"}, "rates": {"about": "By transition-state theory, at kT/h over the highest in free energy of the top and the two sides, with no tunnelling, diffusion or count of equivalent paths. Where two fragments meet, a constant is per site, and is to be multiplied by both coverages. The adsorbate's atoms vibrate harmonically on a rigid slab, with imaginary modes and those under 50 cm⁻¹ raised to that, which understates the entropy of what is loosely bound.", "°C": [200, 300, 400], "forward": {"rev-vdW-DF2_zero_point_change_to_the_top_eV": -0.09, "rev-vdW-DF2_prefactor_over_the_top_at_300_°C_per_s": "6.8e+12", "log10_rate_constant_per_s": {"rev-vdW-DF2": [11.7, 11.9, 12.1], "r²SCAN+rVV10": [11.6, 11.9, 12.1], "optB88-vdW": [11.1, 11.5, 11.7], "RPBE": [11.6, 11.8, 12.0], "range": [0.6, 0.4, 0.4], "range_without_RPBE": [0.6, 0.4, 0.4]}}, "backward": {"rev-vdW-DF2_zero_point_change_to_the_top_eV": 0.05, "rev-vdW-DF2_prefactor_over_the_top_at_300_°C_per_s": "4.8e+12", "log10_rate_constant_per_s": {"rev-vdW-DF2": [8.3, 9.0, 9.6], "r²SCAN+rVV10": [8.9, 9.6, 10.0], "optB88-vdW": [8.6, 9.3, 9.8], "RPBE": [8.5, 9.2, 9.7], "range": [0.6, 0.6, 0.4], "range_without_RPBE": [0.6, 0.6, 0.4]}}}, "in_rev-vdW-DF2": {"apart": {"CH2C(CH)CH2*": "C to 3 Mo; H to 1 Mo; C to 2 Mo; C to 1 Mo (×2)", "CH2C(C)CH2*": "C to 4 Mo; C to 2 Mo; C to 1 Mo (×2)", "H*": "H to 4 Mo"}, "along_the_path": {"before": {"eV_against_the_top_on_the_structures_mesh": -0.2, "parting_C1–H2_Å": 1.17, "bonded": "C to 3 Mo; H to 1 Mo; C to 2 Mo; C to 1 Mo (×2)"}, "top": {"eV_against_the_top_on_the_structures_mesh": 0.0, "parting_C1–H2_Å": 1.56, "bonded": "C to 4 Mo; H to 1 Mo; C to 2 Mo; C to 1 Mo (×2)"}, "after": {"eV_against_the_top_on_the_structures_mesh": -0.25, "parting_C1–H2_Å": 2.38, "bonded": "C to 4 Mo; H to 1 Mo; C to 2 Mo; C to 1 Mo (×2)"}}, "at_the_top": {"bonds_to_the_slab_Å": {"C1–Mo(s)": [2.13, 2.15, 2.39, 2.6], "H2–Mo(s)": [1.77], "C3–Mo(s)": [2.42, 2.6], "C4–Mo(s)": [2.22], "C7–Mo(s)": [2.25]}, "own_bonds_Å": {"C1–C3": 1.45, "C3–C4": 1.47, "C4–H5": 1.09, "C4–H6": 1.1, "C3–C7": 1.44, "C7–H8": 1.09, "C7–H9": 1.09}, "bader_charge_e": -1.32, "bader_charges_e": {"C1": -0.69, "H2": -0.16, "C3": -0.07, "C4": -0.24, "H5": 0.0, "H6": 0.03, "C7": -0.25, "H8": 0.04, "H9": 0.01}, "work_function_eV": {"clean": 4.15, "with_it": 4.15}, "d_band_centre_of_the_bonded_atoms_when_clean_eV": -0.3, "largest_move_of_a_slab_atom_Å": 0.16, "wavenumbers_cm-1": "699i 188 214 258 346 385 392 496 573 605 657 693 766 838 883 913 977 1040 1264 1289 1397 1405 1679 2997 3007 3069 3088", "structure_Å": "C1 0.00 0.00 0.87; H2 -0.96 -1.08 1.47; C3 1.14 0.02 1.76; C4 1.77 1.32 1.97; H5 2.72 1.30 2.51; H6 1.08 2.09 2.34; C7 1.74 -1.25 2.08; H8 1.05 -2.06 2.35; H9 2.67 -1.23 2.66; Mo(s) 1.77 1.55 -0.24; Mo(s) -1.18 -1.36 -0.27; Mo(s) 1.70 -1.32 -0.17; Mo(s) -1.10 1.47 -0.25"}}, "doubts": ["Some of these results are doubtful; see the notes after them."], "notes_on_the_results": {"doubts": ["CH2C(CH)CH2* had the program's warning on its electronic state: density in vacuum.", "The top had the program's warning on its electronic state: density in vacuum."]}, "run_times": ["a search for a fragment's poses with the learned potential PET-MAD (117 atoms): 854 s on 16 vCPUs (Intel Xeon).", "a search for a step's saddles with the learned potential PET-MAD (117 atoms): 965 s on 16 vCPUs (AMD EPYC).", "rev-vdW-DF2 search for a saddle and its ends in our DFT code, with the learned potential PET-MAD choosing the steps (117 atoms): 638 s on 16 vCPUs (AMD EPYC).", "rev-vdW-DF2 relaxation of a slab in our DFT code (108 atoms): 56 s on 16 vCPUs (AMD EPYC).", "rev-vdW-DF2 single point on a slab in our DFT code, with a search for lower electronic states, 3 runs (108 to 117 atoms): 35 to 526 s each on 16 vCPUs (AMD EPYC, Intel Xeon).", "r²SCAN+rVV10 single point on a slab in our DFT code, with a search for lower electronic states, 2 runs (108 to 117 atoms): 295 to 332 s each on 16 vCPUs (Intel Xeon).", "optB88-vdW single point on a slab in our DFT code, with a search for lower electronic states, 2 runs (108 to 117 atoms): 247 to 261 s each on 16 vCPUs (Intel Xeon).", "RPBE single point on a slab in our DFT code, with a search for lower electronic states, 2 runs (108 to 117 atoms): 79 to 180 s each on 16 vCPUs (AMD EPYC, Intel Xeon).", "searches for saddles and their ends with a learned potential, and not DFT (117 atoms): 20 s on one shared H100.", "rev-vdW-DF2 force constants of an adsorbate by finite differences in our DFT code, 2 runs (117 atoms): 502 to 1,165 s each on 16 vCPUs (AMD EPYC, Intel Xeon)."]}